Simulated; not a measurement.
{"formula": "Ag2ZrF6", "space_group": "P4_2/mnm", "property": "band gap", "method": {"name": "HSE06, without phonons or spin–orbit coupling, but for the values that name the coupling", "program": "dft", "known_error": "In our tests on ten ionic halides to which it gave 4 to 6 eV, HSE06 was 1.1 to 2.6 eV narrower than the measured band gap."}, "caution": "The crystal's structure or ground state is in some doubt; see the notes after the results.", "structure": {"cell": {"a": 5.303, "c": 10.72}, "sites": [["Ag", "4e", 0, 0, 0.337], ["Zr", "2a", 0, 0, 0], ["F", "4f", 0.2686, 0.2686, 0], ["F", "8j", 0.3159, 0.3159, 0.3622]], "relaxed_in": "r²SCAN", "starting_structure": "a calculated one from the Alexandria database"}, "values": {"band_gap_eV": 4.39, "gap_type": "direct", "valence_top_at": "Γ", "conduction_bottom_at": "Γ", "least_direct_gap_eV": 4.39, "band_gap_with_spin_orbit_eV": 4.32}, "ground_state": {"method": "r²SCAN", "program": "dft", "energy_above_hull_meV_per_atom": 53, "band_gap_eV": 2.82, "magnetic_order": "none"}, "notes_on_the_results": {"notes": ["The gap with spin–orbit coupling is HSE06's, less the 0.07 eV that the coupling takes from the gap in r²SCAN on this structure.", "The remaining notes are on the crystal's structure and ground state.", "The crystal lies 53 meV per atom above another structure of this formula, one built by analogy with a form of K₂ZrF₆, in space group C2/c."]}, "run_times": {"this_property": ["HSE06 single point with band energies (18 atoms, 75 k-points, bands at 5 k-points): 48 s on 16 vCPUs (AMD EPYC).", "r²SCAN+SOC single point with band energies (18 atoms, 36 k-points, with a search for the band edges over many further k-points): 12 s on 16 vCPUs (AMD EPYC).", "Together these used 16 vCPU-minutes.", "Of these, the runs added for a study of the band edges with spin–orbit coupling (methods run: r²SCAN+SOC) used 3.2 vCPU-minutes.", "A calculation may also rest on runs that weren't added for it."]}}